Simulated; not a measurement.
{"formula": "CeAl2", "space_group": "Fd-3m", "property": "the elastic constants, and the bulk, shear and Young's moduli, in HSE06", "method": {"name": "small strains in HSE06, starting from the crystal as relaxed in HSE06", "program": "dft", "run_in": "HSE06", "as_run": ["There are no reliable elastic constants in HSE06. The change in r²SCAN's energies between the two k-meshes doesn't fit a stress that is linear in the strain, so it can't correct for the coarse k-mesh."], "in_general": "The crystal is relaxed in HSE06, with D3 dispersion if its ground state is in HSE06+D3 or has layers, chains or molecules, and strained slightly along each independent direction, in its magnetic order. Each cell's atoms are relaxed on a coarse k-mesh, and r²SCAN's change of stress on a fine one corrects for that, except in magnetic, correlated or nearly gapless insulators. The moduli are Hill's means at 0 K. The DFT code relaxes the crystal and each strained cell's atoms, and gives the stresses. Our own scripts combine them and fit the constants."}, "caution": "Some of these results are doubtful; see the notes after them.", "structure": {"origin_choice": 2, "cell": {"a": 8.075}, "sites": [["Ce", "8a", 0.125, 0.125, 0.125], ["Al", "16d", 0.5, 0.5, 0.5]], "relaxed_in": "HSE06", "starting_structure": "a measured one from the Crystallography Open Database"}, "values": {"bulk_modulus_in_HSE06_in_GPa": null, "shear_modulus_in_HSE06_in_GPa": null, "Young's_modulus_in_HSE06_in_GPa": null}, "notes_on_the_results": {"notes": ["There are no reliable elastic constants in HSE06. The change in r²SCAN's energies between the two k-meshes doesn't fit a stress that is linear in the strain, so it can't correct for the coarse k-mesh.", "A linear fit to the stresses all the same gives, in GPa, C₁₁ = 158, C₁₂ = 51.8, C₄₄ = 54.6 (atoms relaxed under strains of about 2%, averaged over magnetic domains). Hill's mean of those gives a bulk modulus of 87.1 GPa and a shear modulus of 53.9 GPa. These numbers may be far off, and don't count as results."]}, "run_times": {"this_calculation": ["r²SCAN relaxation in a fixed cell for the elastic constants, 7 runs (24 atoms, 350 k-points, spin-polarised): from 2.9 min (1 step) to 19 min (3 steps) on 16 vCPUs, summing to 79 min.", "r²SCAN relaxation in a fixed cell for the elastic constants, with its SCF unconverged, 2 runs (24 atoms, 350 k-points, spin-polarised): 16 to 36 min each on 16 vCPUs (Intel Xeon).", "HSE06 relaxation in a fixed cell for the elastic constants, 7 runs (24 atoms, 8 k-points, spin-polarised): from 2.7 min (1 step) to 40 min (5 steps) on 16 vCPUs, summing to 98 min.", "r²SCAN single point for the elastic constants, 13 runs (24 atoms, spin-polarised): from 1.9 min (8 k-points) to 4.7 min (18 k-points) on 4 vCPUs (Intel Xeon), summing to 41 min.", "r²SCAN single point for the elastic constants, 7 runs (24 atoms, 350 k-points, spin-polarised): 2.8 to 7.2 min each on 16 vCPUs, summing to 32 min.", "HSE06 single point for the elastic constants, 2 runs (24 atoms, 18 k-points, spin-polarised): 7.3 to 9.1 min each on 32 vCPUs (Intel Xeon).", "HSE06 single point for the elastic constants, 4 runs (24 atoms, 18 k-points, spin-polarised): 6.5 to 23 min each on 16 vCPUs, summing to 48 min.", "Together these used 94 vCPU-hours."]}}